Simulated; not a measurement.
{"formula": "Ca8AsP3I4", "space_group": "R-3m", "property": "point defect", "of": {"defect": "As on P's site"}, "method": {"name": "HSE06 supercell at one k-point, with the atoms held where r²SCAN+rVV10 left them after a search in PBEsol, and corrected for its size", "program": "VASP 6.6.1, with our DFT code for the band gap and the permittivities, and pydefect 0.10.1 for the correction", "known_error": "This sort of defect wasn't checked systematically, but donors' levels deeper than 0.1 eV were 0.3 eV from measured ones on average, and anion vacancies' 0.5 eV; it binds localised holes less deeply than our study in r²SCAN, by up to 2 eV in the widest gaps."}, "notes": ["Charges from +2 to −2 were calculated, in a supercell of 64 atoms whose images lie 12.4 Å apart. There, at one mean-value k-point, away from Γ, VASP relaxed 15 defect structures with PBEsol, and then, with r²SCAN+rVV10, the best at each charge that the defect held. A relaxation stops, often at its first step in the second functional, once it is predicted to gain under 4 meV more in the first or 8 meV in the second, and that gain is counted. One that runs out of steps may have up to 50 meV left. The size correction (after Kumagai and Oba) uses a static permittivity of 9.9 to 11.7 by axis.", "An electron that might trap itself beside it wasn't sought. Only the nearest neighbours are listed, so longer bonds may be left out.", "The remaining notes are on the crystal's structure and ground state.", "The gap in r²SCAN+rVV10 is typically 20 to 30% too narrow, by our tests."], "caution": "Some of these results are doubtful; see the notes after them.", "structure": {"cell": {"a": 8.6, "c": 22.118}, "sites": [["Ca", "6c", 0, 0, 0.2697], ["Ca", "18h", 0.1648, 0.8352, 0.6026], ["As", "3a", 0, 0, 0], ["P", "9e", 0.5, 0, 0], ["I", "3b", 0, 0, 0.5], ["I", "9d", 0.5, 0, 0.5]], "relaxed_in": "r²SCAN+rVV10", "starting_structure": "a calculated one from the Alexandria database"}, "values": {"host_band_gap_eV": 2.27, "stable_charges": [1, 0], "transition_levels": [{"charges": "+1/0", "above_valence_band_eV": 0.0, "below_conduction_band_eV": 2.26}]}, "ground_state": {"method": "r²SCAN+rVV10", "program": "our DFT code", "energy_above_hull_meV_per_atom": 1, "magnetic_order": "none"}, "notes_on_the_results": {"notes": ["VASP then ran HSE06 on two of the defect's structures and on the perfect cell, with the atoms held. Those are the states that were stable in r²SCAN or might become so, and the hybrid hasn't tested any other charge. The valence-band top is the perfect cell's highest level, moved by r²SCAN's step from its k-point to the true top, and the gap of 2.3 eV is HSE06's by our DFT code. These values leave out spin–orbit coupling, which narrows the ground state's gap by 0.06 eV.", "As the Fermi level rises through the gap, the defect's charge goes from +1 to 0. (+1/0) lies 0.00 eV above the valence-band top and 2.26 eV below the conduction-band bottom. No negative state was found to be stable in the gap.", "Counting from the valence-band top, the study from r²SCAN+rVV10's energies, in the same gap, has (+1/0) at 0.19 eV. That study's energy at a charge of +1 isn't plain r²SCAN's, whose self-interaction tends to spread a carrier. The trapped hole's energy is taken from its orbital, as calculated in the same structure without that carrier.", "At a charge of 0, it has 6 Ca at 2.90 Å, where P had 6 Ca at 2.85 Å. At a charge of +1, with one unpaired electron and 59% of the atoms' spin on two As, it has 6 Ca at 2.93 to 2.97 Å, where P had 6 Ca at 2.85 Å.", "The level (+1/0) lies so near the valence-band top that the charge +1 may not be stable."]}, "run_times": {"this_property": ["Our DFT code, r²SCAN single point, 2 runs (16 atoms): 11 s (25 k-points) and 24 s (108 k-points) on 4 vCPUs (Intel Xeon).", "Our DFT code, r²SCAN single point with band energies (16 atoms, 25 k-points, bands at 35 k-points): 10 s on 16 vCPUs (Intel Xeon).", "Our DFT code, r²SCAN single point with band energies, 2 runs (16 atoms): 10 s (25 k-points, bands at 3 k-points) and 22 s (50 k-points, bands at 4 k-points) on 4 vCPUs (Intel Xeon).", "Our DFT code, HSE06 single point (16 atoms, 25 k-points): 54 s on 16 vCPUs (Intel Xeon).", "Our DFT code, r²SCAN DFPT Γ-point phonons, permittivity and Born charges with their ground state (16 atoms, 50 k-points, further k-points of its own for the field's response): 1.8 min on 16 vCPUs (Intel Xeon).", "pydefect, finite-size charge corrections, 16 runs: 2 to 4 s each on 4 vCPUs (AMD EPYC), summing to 35 s.", "Its runs, timed or not, include those on the perfect crystal, and the semilocal search for the defect's structures."]}}